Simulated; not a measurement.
{"material": "amorphous Si₆₆B₃₄ at 2.258 g/cm³", "nominal_atomic_percent": {"B": 34.0, "Si": 66.0}, "how_its_cells_were_made": "Learned potentials (NEPs) cooled 6 melts of about 100 atoms (starting temperature 2300 to 2500 K) at 5 to 88 K/ps, at the stated density. Of several coolings of each, the amorphous one of lowest energy was annealed by the learned potential PET-MAD. The amorphous ones were 6 from NEP89. VASP, in r²SCAN+rVV10 without spin, then relaxed each glass's atoms at 0 K. Springs hindered gas molecules from forming while it was hot. The density is an input. So fast a quench leaves far more dangling bonds than a real film has, and the composition may really crystallise or unmix.", "cell": "Number 3 of 6. One cell's values scatter about the glass's.", "atoms_in_the_cell": {"B": 34, "Si": 66}, "structure": {"method": "A learned potential's quench, last relaxed in r²SCAN+rVV10 by our DFT code.", "cubic_cell_side_angstrom": 11.777, "positions_angstrom": {"B": [[4.19, 10.95, 11.35], [5.11, 7.98, 10.84], [5.55, 9.93, 1.97], [9.81, 10.78, 8.46], [3.67, 7.17, 11.57], [3.57, 8.96, 10.88], [0.89, 1.32, 1.15], [5.21, 9.77, 10.58], [6.4, 5.08, 10.72], [9.65, 10.14, 0.85], [5.2, 8.18, 2.19], [2.63, 0.15, 6.55], [2.42, 1.82, 1.7], [10.22, 2.53, 7.89], [1.38, 2.89, 1.13], [6.16, 5.56, 0.7], [5.73, 10.8, 0.35], [6.19, 3.58, 10.09], [4.25, 10.99, 1.31], [3.75, 7.3, 1.56], [11.35, 9.97, 1.15], [2.92, 10.1, 0.71], [6.06, 3.9, 0.11], [2.66, 8.4, 0.64], [0.07, 2.25, 7.92], [5.21, 7.01, 0.66], [3.66, 9.16, 2.12], [0.63, 8.67, 9.97], [10.68, 11.01, 11.58], [9.16, 11.73, 0.39], [1.33, 10.25, 9.21], [10.27, 10.2, 2.51], [2.28, 9.15, 9.88], [8.92, 11.22, 2.07]], "Si": [[4.29, 3.46, 10.91], [3.04, 5.8, 2.79], [0.51, 0.81, 4.4], [8.6, 7.55, 9.91], [1.02, 3.96, 11.24], [9.2, 4.29, 7.85], [9.78, 2.95, 3.2], [6.86, 7.67, 5.77], [6.4, 8.79, 0.47], [0.35, 8.59, 6.62], [6.36, 6.84, 9.74], [7.05, 10.86, 5.25], [6.8, 4.1, 8.15], [2.33, 3.64, 2.73], [1.78, 3.3, 7.37], [6.01, 1.64, 3.01], [0.42, 2.06, 9.9], [6.87, 0.67, 7.91], [10.88, 1.37, 0.05], [7.12, 2.5, 1.07], [7.99, 4.2, 4.17], [5.99, 6.25, 7.51], [3.51, 1.61, 7.69], [8.38, 9.57, 8.82], [3.94, 1.12, 10.12], [0.62, 8.38, 0.3], [3.8, 6.35, 6.7], [2.07, 10.1, 7.31], [0.75, 0.84, 6.7], [5.94, 7.03, 3.72], [6.3, 1.57, 9.93], [5.66, 9.55, 6.56], [9.21, 0.79, 7.76], [2.18, 5.55, 8.27], [2.89, 5.38, 10.58], [6.98, 11.09, 2.96], [9.5, 5.33, 5.71], [7.39, 5.7, 2.42], [2.65, 11.62, 4.51], [3.55, 8.65, 6.09], [10.16, 8.58, 3.67], [11.27, 4.37, 4.4], [11.16, 10.3, 9.75], [0.7, 6.03, 3.21], [10.18, 5.89, 9.34], [0.37, 7.15, 8.58], [10.67, 4.85, 11.46], [5.86, 3.3, 4.73], [6.14, 10.29, 8.74], [5.65, 2.39, 6.91], [9.26, 7.09, 2.06], [1.65, 0.09, 10.36], [9.14, 7.73, 5.64], [11.33, 6.47, 1.18], [2.66, 9.32, 3.93], [10.02, 9.61, 6.73], [0.61, 8.11, 4.32], [8.67, 8.48, 0.3], [4.45, 5.37, 4.6], [1.35, 3.04, 4.93], [1.14, 11.17, 0.8], [3.85, 0.77, 2.59], [9.26, 11.57, 5.6], [10.07, 0.54, 3.5], [9.47, 3.09, 0.87], [7.24, 0.42, 11.74]]}}, "density": {"method": "It's an input.", "g_per_cm3": 2.26}, "pressure": {"method": "The static pressure at that density, in r²SCAN+rVV10 by our DFT code.", "known_error": "It was within 1.5 GPa of VASP's in 19 films. It depends on the quench, and isn't a prediction of a deposited film's stress.", "gpa": -2.9}, "thermal_conductivity": {"method": "Calculated by the harmonic theory of Allen and Feldman, in r²SCAN+rVV10 without spin, by our plane-wave PAW DFT code. That relaxed the cell's atoms again at its volume, to 0.003 eV/Å, and found its force constants by perturbation theory, at 500 eV and the k-point (¼, ¼, ¼). They were interpolated to 4×4×4 wavevectors. The long-ranged forces of the Born charges are left out in this cell, where the filled and empty levels at that k-point, which may be a defect's, lie within 0.5 eV, and the levels there are smeared by 0.05 eV. A mode's diffusivity sums its couplings to the others by the heat flux, and we gave that sum's delta function a Gaussian's standard deviation of 1.3 meV, which is four spacings of the lower half of the modes. The modes have Bose–Einstein statistics, and the structure is frozen at every temperature. Anharmonicity, the long free paths of sound waves, any electrons' heat and a film's interfaces are left out.", "known_error": "It failed its check, and can read far too low. For 17 films of silicon nitride, silicon and carbon at room temperature, it gave a median 0.7 of the measured value, and 0.4 to 1.0 for eight in ten. It told them apart no better than one constant does. Hydrogenated silicon came out at a third of the measured value, and a bulk diamond-like carbon at under a tenth. Three carbon films read 0.8 to 1.5 at room temperature, and 0.4 to 0.9 at 100 K.", "cautions": ["Some of these results are doubtful; see the notes after them."], "at_300_k_w_per_m_k": 0.779, "along_x_y_and_z_at_300_k_w_per_m_k": [0.794, 0.796, 0.748], "by_temperature_w_per_m_k": {"100 K": 0.439, "150 K": 0.596, "200 K": 0.688, "250 K": 0.744, "300 K": 0.779, "400 K": 0.818, "500 K": 0.838, "600 K": 0.85}, "notes_on_the_results": {"cautions": ["In this cell, halving or doubling the Gaussian changes the value at 100 K by 16%."]}}, "run_times": ["r²SCAN+rVV10 relaxation, perturbation theory and Allen–Feldman sums in our DFT code (100 atoms): 544 s on 16 vCPUs (AMD EPYC)."]}